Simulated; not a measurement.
{"formula": "FrFePO4·6H2O", "space_group": "Imm2", "property": "magnetic ordering temperature, exchange couplings and magnons", "method": {"name": "r²SCAN+U (U = 2.5 eV on Fe) fit to collinear orders' energies, with a classical Monte Carlo", "program": "The DFT code and UppASD 6.0.2", "known_error": "On oxides and fluorides with a U it was mostly too low, and came within a quarter of the measured ordering temperature for 7 of 9 in our first test but only 1 of 11 in a second, where it gave 0.1 to 2 times the measured one, and it was far too high for a ferromagnetic iodide."}, "notes": ["These values belong to the calculated collinear order, which may well not be the real one, and another order would have others.", "The couplings are from the energies of collinear orders, with the relaxed crystal held. 8 runs were made, in cells of up to 50 atoms. The k-meshes have 24 points.", "The model leaves out anisotropy, which can hold a collinear order against a small gain.", "The Curie–Weiss temperature is much rougher than an ordering temperature, and can have the wrong sign where couplings compete.", "A coupling's neighbours are the number of such pairs that an atom of its first site has, on average.", "With the same couplings, quantum spins S would have mean-field and Curie–Weiss temperatures (S + 1)/S times as large as these classical ones.", "With a U the couplings and magnons may still be too strong. Classical spins order too low, which can hide that in the temperature.", "The values leave out spin–orbit coupling.", "The remaining notes are on the crystal's structure and ground state.", "Nearly all the compounds of Fr from which the hull is built are copies of like elements' compounds, so a missing competing phase is likelier than usual.", "In our tests on oxides, the gap in r²SCAN with a U missed measured ones by 0.5 eV on average, and was about as often too wide as too narrow.", "r²SCAN+U can choose the wrong magnetic order, or give one to a crystal that really has none.", "With a U, an order of the d orbitals can distort a crystal far more than it really does."], "caution": "Some of these results are doubtful; see the notes after them.", "structure": {"cell": {"a": 7.009, "b": 7.206, "c": 10.126}, "sites": [["Fr", "2a", 0, 0, 0], ["Fe", "2b", 0, 0.5, 0.2555], ["H", "4c", 0.3839, 0, 0.4855], ["H", "4d", 0, 0.3841, 0.5156], ["H", "8e", 0.1741, 0.201, 0.6903], ["H", "8e", 0.2132, 0.1824, 0.3071], ["P", "2a", 0, 0, 0.4912], ["O", "2b", 0, 0.5, 0.0411], ["O", "2b", 0, 0.5, 0.4631], ["O", "4c", 0.1799, 0, 0.4025], ["O", "4d", 0, 0.1749, 0.5797], ["O", "8e", 0.2223, 0.3003, 0.2569]], "relaxed_in": "r²SCAN+U (U = 2.5 eV on Fe)", "starting_structure": "a guess, made by putting other elements into another crystal's structure, with its cell estimated from like compounds, by learned potentials and a fit to DFT's volumes"}, "values": {"curie_temperature_K": null, "mean_field_temperature_K": null, "curie_weiss_temperature_K": -0.31, "model_keeps_the_order": false, "magnon_bandwidth_meV": null, "mean_spins_with_what_they_induce_μB": {"Fe": 4.0}, "chief_couplings": [{"pair": "Fe–Fe", "distance_Å": 7.01, "neighbours": 2, "J_meV": -0.02}, {"pair": "Fe–Fe", "distance_Å": 7.13, "neighbours": 8, "J_meV": -0.01}, {"pair": "Fe–Fe", "distance_Å": 7.21, "neighbours": 2, "J_meV": 0.0}]}, "ground_state": {"method": "r²SCAN+U", "program": "dft", "energy_above_hull_meV_per_atom": 0, "magnetic_order": "ferromagnetic", "kind_of_order_is_decided_in_this_method": false}, "notes_on_the_results": {"notes": ["They are fitted to E = −Σ J e·e over pairs of unit vectors, so a positive J favours parallel spins. There are 3 couplings, out to 7.2 Å, which take in those of longer bonds. The fit misses the energies by 0.00 meV per spin, where those energies span 0.06 meV per spin. One of the orders lies 0.06 meV per spin below the calculated order.", "All of one atom's couplings add up to: Fe −0.08 meV.", "Cooled in UppASD, the model ends in a spiral with a period of about 11 Å, 0.06 meV per spin below this order. In that state the Fe–Fe pairs at 7.01 Å that are parallel in this order have a mean cosine of −0.71, and the Fe–Fe pairs at 7.13 Å that are parallel in this order have a mean cosine of −0.38.", "In a classical Monte Carlo (UppASD) the cooled state orders at 0.04 K, against 0.14 K in mean field. Since that state isn't the collinear order that was calculated, neither of its temperatures is given as a value.", "The remaining notes are on the crystal's structure and ground state.", "The crystal's relaxation began in space group F-43m with 25 atoms in the primitive cell, and didn't keep that symmetry.", "The lowest calculated mixture of competing phases rests on the fitted energy of Fe, with which that metal's compounds are usually off by 0.1 eV for each of its atoms, and seldom by over 0.3. Alloys and other metal-rich compounds of Fe are left out in r²SCAN+U, and one of them might lower the mixture.", "The magnetic order is undecided, since the lowest states are too close to rank with confidence. The spins lie 7.0 Å or more apart and hardly couple, so they would be paramagnetic at all but the lowest temperatures."]}, "run_times": {"this_property": ["r²SCAN+U single point, 8 runs (50 atoms, 24 k-points, spin-polarised): 36 to 76 s each on 16 vCPUs (Intel Xeon), summing to 7.5 min.", "UppASD, classical Heisenberg Monte Carlo temperature scan with the model's ground state (1 spin and 6 couplings per cell, supercells of some thousands of spins): 31 s on 16 vCPUs (AMD EPYC).", "Together these used 2.1 vCPU-hours."]}}